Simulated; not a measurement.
{"formula": "FeC3O2N2H7S", "space_group": "P-1", "property": "a calculation that gave no result", "of": {"calculation": "a fit to the energies of spin orders", "settings": {"transition": "Néel"}}, "method": {"name": "a fit to the energies of spin orders, for the crystal as relaxed in r²SCAN+rVV10", "program": "The DFT code for the ground state"}, "notes": ["The remaining notes are on the crystal's structure and ground state.", "Without a U, the gap in r²SCAN+rVV10 of a compound with moments on an open d shell can be several times too narrow.", "r²SCAN+rVV10 can choose the wrong magnetic order, or give one to a crystal that really has none."], "structure": {"cell": {"a": 4.909, "b": 7.698, "c": 9.267, "alpha": 78.15, "beta": 81.43, "gamma": 80.96}, "sites": [["Fe", "2i", 0.0017, 0.1241, 0.3775], ["C", "2i", -0.0034, 0.251, 0.8442], ["C", "2i", 0.0589, 0.719, 0.3166], ["C", "2i", 0.2032, 0.6201, 0.0729], ["O", "2i", 0.4057, 0.5782, 0.6664], ["O", "2i", 0.4171, 0.1054, 0.1369], ["N", "2i", 0.2497, 0.708, 0.6387], ["N", "2i", 0.2568, 0.1054, 0.2431], ["H", "2i", 0.0266, 0.8874, 0.1027], ["H", "2i", 0.0263, 0.5834, 0.3738], ["H", "2i", 0.1697, 0.6434, 0.9564], ["H", "2i", 0.1776, 0.4811, 0.122], ["H", "2i", 0.2121, 0.2684, 0.8485], ["H", "2i", 0.271, 0.738, 0.3253], ["H", "2i", 0.4183, 0.6369, 0.0767], ["S", "2i", 0.182, 0.1291, 0.5813]], "relaxed_in": "r²SCAN+rVV10", "starting_structure": "a measured one from the Crystallography Open Database"}, "ground_state": {"method": "r²SCAN+rVV10", "program": "dft", "energy_above_hull_meV_per_atom": 386, "magnetic_order": "antiferromagnetic"}, "notes_on_the_results": {"notes": ["The calculation in r²SCAN+rVV10 gave no ordering temperature. The couplings were to be fitted to the energies of collinear orders. 17 runs were made, in cells of up to 64 atoms, of which 11 are left out, for moments that changed their sizes or directions. The k-meshes have 16 to 32 points. That leaves too few to fix the couplings, so there are no values. Spins that turn over or change size with their order don't follow a Heisenberg model.", "The remaining notes are on the crystal's structure and ground state.", "Its volume ends 6% smaller than in the measured structure from which it began. The calculation leaves out thermal and zero-point expansion."]}, "run_times": {"this_calculation": ["r²SCAN+rVV10 single point, 28 runs (spin-polarised): from 9 s (32 atoms, 32 k-points) to 45 s (64 atoms, 18 k-points) on 16 vCPUs, summing to 8.0 min."]}}